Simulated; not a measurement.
{"formula": "ScAm2TaO6", "space_group": "P2_1/c", "property": "magnetic ground state among collinear orders", "method": {"name": "r²SCAN", "program": "dft", "known_error": "On compounds of Ce, Yb and the actinides in our tests, it told rightly whether a magnet has a net moment or is an antiferromagnet in 29 of 41, and gave moments to 30 of 43 that have no magnetic order."}, "notes": ["The moments are spins alone, and a site's is that within a sphere whose radius is about 0.4 of its atom's shortest bond.", "The values with spin–orbit coupling rest on a further run, with no atom moved and the spins started along c. All the others leave it out.", "Rough estimates, from structures that learned potentials relaxed, put some other structures of this formula higher, and DFT didn't calculate them.", "Nearly all the compounds of Am from which the hull is built are copies of like elements' compounds, so a missing competing phase is likelier than usual.", "A partly filled 5f shell has several states in r²SCAN, and a calculation can end in one that is up to 0.1 eV per atom above the lowest, with another gap and another ranking of the magnetic orders. In our tests against measurement, r²SCAN bound trivalent americium too weakly, by about 0.8 eV for each Am atom, and tetravalent by 0.4. So it can make americium divalent where it really isn't.", "The moments on americium are the spins alone, without the orbital moment. In trivalent americium, the usual kind, the orbital moment cancels the spin, so americium may really have no moment.", "The fillings of the 5f orbitals in these states weren't compared, so some of the difference between them may not be a coupling of the spins.", "r²SCAN puts the filled 5f levels of americium too high and the empty ones too low, so the real gap may be much wider than r²SCAN's, as it was by 1.5 to 2 eV in our tests of three dioxides.", "With spin–orbit coupling a gap in r²SCAN is usually too narrow, so it needn't be nearer the real one than the gap without."], "caution": "Some of these results are doubtful; see the notes after them.", "values": {"magnetic_order": "antiferromagnetic", "kind_of_order_is_decided_in_this_method": true, "net_moment_μB_per_formula_unit": 0.0, "site_moments_μB": {"Am": [6.1, -6.1]}, "with_spin_orbit": {"sizes_of_spin_moments_μB": {"Am": 5.89}}, "without_it_on_the_same_k_points": {"sizes_of_spin_moments_μB": {"Am": 6.1}}, "list_of_orders": [{"order": "the ground state's order (spins opposed in all of the Am–Am pairs at 3.94 Å, all at 4.04 Å, none at 5.48 Å and none at 5.73 Å)", "energy_meV_per_magnetic_atom": -23}, {"order": "spins opposed in all of the Am–Am pairs at 3.94 Å, half at 4.04 Å, half at 5.48 Å and none at 5.73 Å", "energy_meV_per_magnetic_atom": -12.2}, {"order": "spins opposed in half of the Am–Am pairs at 3.94 Å, half at 4.04 Å, half at 5.48 Å and none at 5.73 Å", "energy_meV_per_magnetic_atom": -10.0}, {"order": "spins opposed in none of the Am–Am pairs at 3.94 Å, half at 4.04 Å, half at 5.48 Å and none at 5.73 Å", "energy_meV_per_magnetic_atom": -9.7}, {"order": "spins opposed in none of the Am–Am pairs at 3.94 Å, all at 4.04 Å, all at 5.48 Å and none at 5.73 Å", "energy_meV_per_magnetic_atom": -9.5}, {"order": "parallel spins", "energy_meV_per_magnetic_atom": 0}]}, "structure": {"cell": {"a": 5.676, "b": 5.73, "c": 9.826, "beta": 125.2}, "sites": [["Sc", "2a", 0, 0, 0], ["Am", "4e", 0.2613, 0.0387, 0.7497], ["Ta", "2d", 0.5, 0, 0.5], ["O", "4e", 0.178, 0.016, 0.2568], ["O", "4e", 0.2668, 0.7136, 0.0411], ["O", "4e", 0.3318, 0.2258, 0.0437]], "relaxed_in": "r²SCAN", "starting_structure": "a guess, made by putting other elements into another crystal's structure, with its cell estimated from like compounds, by learned potentials and a fit to DFT's volumes"}, "ground_state": {"method": "r²SCAN", "program": "dft", "energy_above_hull_meV_per_atom": 0}, "notes_on_the_results": {"notes": ["By their coarse meshes of k-points, the list's energies can be several meV off.", "Spins are opposed in all of the Am–Am pairs at 3.94 Å and in all at 4.04 Å. The spins form alternating (011) layers, 2.3 Å apart. The pairs that O bridges at over 140° are Am–O–Am at 5.48 Å (164°), all parallel.", "This is the lowest state found from 13 collinear starts. The list's distances and energies, per Am, are from rougher runs with fewer k-points, on the structure relaxed from parallel spins. With the full k-points, and relaxed only where that promised a gain, this state lies 23 meV per Am below parallel spins. Relaxing this order promised next to no gain, so its structure is the one to which the parallel start relaxed. The list leaves out further states, from −9.7 up."]}}